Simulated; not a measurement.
{"step": "cyclo[CCCH2CH2CH(O)CCH2CH]* + O* → cyclo[CCCH2CH2CH(O)CCHCH]* + OH*", "face": "Ir(100)", "about": "Part of a network of reactions for the thermal atomic layer deposition of Ir on itself. The slab was cut from the crystal at rev-vdW-DF2's lattice (a = 3.859 Å), and is 7.7 Å thick, with its lowest 60% of atoms held. In rev-vdW-DF2 its surface energy is 22% above that of the lowest face that was tried, (111). In rev-vdW-DF2's tests of this slab with Cl, CO and an adatom, a finer k-mesh than the energies' moved an energy of adsorption by up to 0.009 eV (0.5%), a wider cell (where the site was the same) by 0.02 eV (0.9%), and more held layers by 0.06 eV (3.3%), where the percentages are of those energies' mean size. This face is as it was cut. A real clean Ir(100) takes on a denser, nearly hexagonal top layer, which many adsorbates undo, and which wasn't calculated.", "method": "Plane-wave PAW DFT in our DFT code. rev-vdW-DF2 made the structures and vibrations, from starts that learned potentials proposed, and r²SCAN+rVV10, optB88-vdW and RPBE are single points on those structures. optB88-vdW is close kin to rev-vdW-DF2, so their agreement shows little, and RPBE has no dispersion, so it binds large fragments too weakly. A star marks what is adsorbed. Each fragment is alone in its cell on a clean face, where a film that grows is crowded and rough. Energies are electronic, with no zero-point energy unless they say so. The slab is Ir125, with its lowest 75 atoms held, in a cell of 1.86 nm² by 25 Å, with a dipole correction. Its k-mesh is 2×2 shifted for structures and 3×3 shifted for energies, which are extrapolated from a Gaussian smearing of 0.2 eV. Each energy had a search for lower electronic states. rev-vdW-DF2's also tested for a magnet, and the other methods have spin only where it found one. Wavenumbers are with the slab held still, so by the reduced mass the stretch of a bond to one of its atoms is too low, by up to about half where that atom is much the lighter. Reactants and products are each at their lowest found, and apart, from runs that aren't among those timed here. Atoms count as bonded within 1.22 times the sum of their covalent radii plus 0.1 Å, and hollows of different stacking aren't told apart.", "search": "The learned potential PET-MAD began 18 scans and 40 guesses with the bonds half made, and refined the lowest, which it also tried at 24 other places. Another learned potential climbed from 32 copies of the lowest tops. DFT tried 2 of the lowest paths, and a lower one may exist. Moves between sites and conformers are taken to be faster than the step. One calculator jumped between all these structures, which is the likely cause of any warning on its trajectory's energy.", "known_errors": ["Against 15 barriers of small molecules on Ru, Rh, Ir and NiAl, derived from measurements (three are those of functionals that match molecular beams, one of them RPBE), the mean absolute error was 0.41 eV (46% of the mean size) in rev-vdW-DF2, 0.50 (55%) in r²SCAN+rVV10, 0.35 (39%) in optB88-vdW and 0.16 (18%) in RPBE. On average rev-vdW-DF2 put the 7 from the gas 0.56 eV (77%) too low, the 5 splittings on the surface 0.29 eV (31%) too low and the 3 recombinations 0.28 eV (22%) too high. In rev-vdW-DF2, 29 differences between them of over 0.2 eV (0.87 on average) were 58% off, and 86% had the right sign. So rev-vdW-DF2 missed our pass mark (0.2 eV and 25%, with differences under 50% off and 85% right in sign). RPBE met it. Trends between faces are barely tested. No measured case had a halogen, a precursor or a large ligand, or was on Mo or a silicide.", "A random 162 steps were searched again on PET-MAD alone, about three times as hard and from another seed. In rev-vdW-DF2 its top was over 0.1 eV lower (about 14% of a typical barrier) in 24, and that much higher in 11. Only 10 of the lower ones were converged saddles that lead to the products, and those were at most 0.5 eV lower.", "As a test of the program alone, VASP made r²SCAN+rVV10 single points on the same structures for 1099 steps of smaller fragments without spin. Its barriers differed from our DFT code's by a mean 0.004 eV (0.6% of their mean size), and by at most 0.03."], "outcome": "The top is a saddle that was converged on DFT's forces, with a negative curvature along its mode. DFT relaxations from its two sides gave the structures before and after it. Those could stop at 0.05 eV/Å, so either may be a shelf and no true minimum.", "top_above_the_reactants_eV": {"rev-vdW-DF2": 1.06, "r²SCAN+rVV10": 1.09, "optB88-vdW": 1.13, "RPBE": 1.14, "range": "0.08 eV, 7% of their mean size (0.07 eV without RPBE)"}, "reaction_energy_eV": {"rev-vdW-DF2": -0.16, "r²SCAN+rVV10": -0.26, "optB88-vdW": -0.11, "RPBE": -0.2, "range": "0.15 eV, 82% of their mean size (0.15 eV without RPBE)", "signs": "agree"}, "rates": {"about": "By transition-state theory, at kT/h over the highest in free energy of the top and the two sides, with no tunnelling, diffusion or count of equivalent paths. Where two fragments meet, a constant is per site, and is to be multiplied by both coverages. The adsorbate's atoms vibrate harmonically on a rigid slab, with imaginary modes and those under 50 cm⁻¹ raised to that, which understates the entropy of what is loosely bound.", "°C": [200, 300, 400], "forward": {"rev-vdW-DF2_zero_point_change_to_the_top_eV": -0.14, "rev-vdW-DF2_prefactor_over_the_top_at_300_°C_per_s": "5.9e+12", "log10_rate_constant_per_s": {"rev-vdW-DF2": [3.0, 4.7, 6.0], "r²SCAN+rVV10": [2.6, 4.5, 5.7], "optB88-vdW": [2.2, 4.1, 5.4], "RPBE": [2.0, 4.0, 5.3], "range": [1.0, 0.7, 0.7], "range_without_RPBE": [0.8, 0.6, 0.6]}}, "backward": {"rev-vdW-DF2_zero_point_change_to_the_top_eV": -0.12, "rev-vdW-DF2_prefactor_over_the_top_at_300_°C_per_s": "3.2e+12", "log10_rate_constant_per_s": {"rev-vdW-DF2": [0.8, 2.8, 4.3], "r²SCAN+rVV10": [-0.5, 1.8, 3.4], "optB88-vdW": [0.6, 2.7, 4.2], "RPBE": [-0.5, 1.8, 3.4], "range": [1.3, 1.0, 0.9], "range_without_RPBE": [1.3, 1.0, 0.9]}}}, "in_rev-vdW-DF2": {"apart": {"cyclo[CCCH2CH2CH(O)CCH2CH]*": "O to 2 Ir; C to 2 Ir (×3); C to 1 Ir", "O*": "O to 2 Ir", "OH*": "O to 2 Ir", "cyclo[CCCH2CH2CH(O)CCHCH]*": "O to 2 Ir; C to 2 Ir (×3); C to 1 Ir (×2)"}, "along_the_path": {"before": {"eV_against_the_top_on_the_structures_mesh": -1.06, "parting_C5–H6_Å": 1.1, "forming_H6–O18_Å": 2.63, "bonded": "O to 2 Ir (×2); C to 2 Ir (×3); C to 1 Ir"}, "top": {"eV_against_the_top_on_the_structures_mesh": 0.0, "parting_C5–H6_Å": 1.38, "forming_H6–O18_Å": 1.2, "bonded": "O to 2 Ir (×2); C to 2 Ir (×3); C to 1 Ir"}, "after": {"eV_against_the_top_on_the_structures_mesh": -0.14, "parting_C5–H6_Å": 1.86, "forming_H6–O18_Å": 1.0, "bonded": "O to 2 Ir (×2); C to 2 Ir (×3); C to 1 Ir"}}, "at_the_top": {"bonds_to_the_slab_Å": {"O1–Ir(s)": [2.09, 2.15], "C4–Ir(s)": [2.05, 2.19], "C8–Ir(s)": [2.19], "C10–Ir(s)": [2.16, 2.18], "C11–Ir(s)": [2.02, 2.14], "O18–Ir(s)": [1.99, 2.09]}, "own_bonds_Å": {"O1–C2": 1.46, "C2–C4": 1.51, "C4–C5": 1.48, "C5–H6": 1.38, "C5–C8": 1.49, "C8–C10": 1.48, "C10–C11": 1.46, "C11–C12": 1.52, "C2–C15": 1.56, "C12–C15": 1.55, "H6–O18": 1.2}, "bader_charge_e": -1.48, "bader_charges_e": {"O1": -0.92, "C2": 0.45, "C4": -0.21, "C5": -0.14, "C8": -0.07, "C10": -0.24, "C11": -0.21, "C12": 0.05, "C15": 0.02, "O18": -0.84}, "work_function_eV": {"clean": 5.81, "with_it": 5.07}, "d_band_centre_of_the_bonded_atoms_when_clean_eV": -2.03, "largest_move_of_a_slab_atom_Å": 0.23, "wavenumbers_cm-1": "1221i 149 161 186 229 269 311 337 357 365 368 389 407 474 501 509 518 575 590 607 641 716 784 817 840 869 871 911 934 989 1003 1029 1049 1067 1161 1178 1207 1215 1231 1241 1256 1290 1295 1314 1353 1402 1418 2902 2906 2934 2960 2969 2984 3049", "structure_Å": "O1 0.00 0.00 1.62; C2 0.28 -1.15 2.47; H3 -0.47 -1.09 3.29; C4 0.15 -2.46 1.74; C5 0.27 -3.68 2.58; H6 -0.98 -4.11 2.23; H7 0.16 -3.54 3.66; C8 1.23 -4.74 2.18; H9 1.28 -5.64 2.80; C10 2.45 -4.28 1.47; C11 2.78 -2.87 1.56; C12 2.72 -2.15 2.90; H13 2.52 -2.90 3.68; H14 3.72 -1.74 3.11; C15 1.73 -0.97 3.03; H16 1.67 -0.69 4.10; H17 2.15 -0.09 2.51; O18 -1.94 -4.12 1.50; Ir(s) 1.34 0.20 0.03; Ir(s) -1.52 0.14 0.10; Ir(s) 1.30 -2.52 0.05; Ir(s) -1.44 -2.55 0.22; Ir(s) 1.18 -5.32 0.07; Ir(s) 3.90 -5.23 0.14; Ir(s) 4.05 -2.50 0.03; Ir(s) -1.53 -5.39 0.03"}}, "notes": ["Whatever has over nine atoms other than H is in a wider cell than the rest. Each energy is taken against its own cell's clean slab."], "run_times": ["a search for a fragment's poses with the learned potential PET-MAD (142 atoms): 996 s on 16 vCPUs (AMD EPYC).", "a search for a step's saddles with the learned potential PET-MAD (143 atoms): 2,705 s on 16 vCPUs (Intel Xeon).", "rev-vdW-DF2 search for a saddle and its ends in our DFT code, with the learned potential PET-MAD choosing the steps (143 atoms): 1,539 s on 16 vCPUs (AMD EPYC).", "rev-vdW-DF2 relaxation of a slab in our DFT code (125 atoms): 186 s on 16 vCPUs (Intel Xeon).", "a run of our DFT code that needed more memory, 2 runs (125 to 143 atoms): 356 to 450 s each on 16 vCPUs (AMD EPYC, Intel Xeon).", "rev-vdW-DF2 single point on a slab in our DFT code, with a search for lower electronic states, 2 runs (125 to 143 atoms): 430 to 863 s each on 32 vCPUs (AMD EPYC, Intel Xeon).", "r²SCAN+rVV10 single point on a slab in our DFT code, with a search for lower electronic states, 2 runs (125 to 143 atoms): 405 to 483 s each on 16 vCPUs (AMD EPYC).", "optB88-vdW single point on a slab in our DFT code, with a search for lower electronic states, 2 runs (125 to 143 atoms): 155 to 369 s each on 16 vCPUs (AMD EPYC, Intel Xeon).", "RPBE single point on a slab in our DFT code, with a search for lower electronic states, 2 runs (125 to 143 atoms): 149 to 231 s each on 16 vCPUs (AMD EPYC, Intel Xeon).", "rev-vdW-DF2 single point on a slab in our DFT code, with a search for lower electronic states (125 atoms): 291 s on 16 vCPUs (Intel Xeon).", "searches for saddles and their ends with a learned potential, and not DFT (143 atoms): 25 s on one shared H100.", "rev-vdW-DF2 force constants of an adsorbate by finite differences in our DFT code, 3 runs (143 atoms): 2,243 to 4,850 s each on 16 vCPUs (Intel Xeon)."]}